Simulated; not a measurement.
{"material": "amorphous AlDyO₃ on GaN", "family": "amorphous insulators on GaN and silicon carbide", "design": {"channel": "GaN", "host": "Al", "guest": "Dy", "share": 0.5, "nitrogen": 0}, "what": "one periodic stack of amorphous AlDyO₃ and GaN(0001), with two interfaces", "formula": "Al23Dy23Ga120H18N120O78", "method": "Quenched from the melt with the learned potential PET-MAD, and partly relaxed in r²SCAN (our DFT code) with the channel's inner planes held. The barriers use this stack's line-up, HSE06 edges for the channel, and dielectric-dependent PBE0 edges for the vibrating glass. The channel is two mirrored halves, whose backs are capped with hydrogen and face each other across a gap.", "check_against_measurements": {"summary": "Barriers for holes were compared with 18 photoemission values from three groups, mostly of simple oxides on GaN. A change of insulator within one group's values was 0.63 eV off, against 1.03 eV for predicting no change, but among the metal oxides alone it was hardly better than predicting no change. Barriers for electrons failed the same check (1.6 eV off, no better than no change), and oxynitrides, the interface's own dipole and the other properties are unchecked.", "properties": {"barrier for holes": {"bar": "missed, with an error in a change of 0.63 eV, where 0.5 was allowed and predicting no change gives 1.03", "least_change_taken_as_resolved": "0.65 eV"}}, "failed": {"barrier for electrons": "an error in a change of 1.63 eV, against a bar of 0.50 and 1.60 for predicting no change"}}, "known_limit": "Against 12 measured cases on GaN and SiC, ten of this method's conduction edges were within about 0.8 eV, as often high as low. MgO's was about 3 eV too low, and that of an oxide of Al and Ti 1.5 eV too high. So a change in the barrier for electrons between insulators was no better than predicting none. Where our DFT code holds a lanthanide's 4f shell in the core, it uses pslibrary's PAW files with an added f projector. That projector was set by agreement with VASP, so a repeat in VASP isn't wholly independent.", "caveats": ["The learned potential treated Dy as Y. DFT has Dy with its 4f shell in the core, so the edges leave out any 4f levels.", "By our own rule, a cell is partly crystallised if its cations' strongest Bragg peak is over half a perfect crystal's. Glassy ones have 0.15 to 0.4 of it, and some lie between.", "The hybrid's gaps of these glasses can miss those of real films by about 2 eV either way. Silica's is 9.9 eV against a measured 8.9 (Afanas'ev and Stesmans, 2000), and MgO's barriers on GaN are 2.3 eV for holes and 0.1 for electrons, against a measured 1.2 and 2.8 (Supardan and colleagues, 2019)."], "against_photoemission": "This very pair wasn't compared. In the check's Al₂O₃ on GaN, the insulator's conduction edge over the channel's valence edge is 0.13 eV above the median of 3 series of measurements (whose values span 0.8 eV), and the barrier for holes is within 0.1 eV of the median of 2 series of measurements (whose values span 0.8 eV). In the check's Al₀.₆₄Ti₀.₃₆O₁.₆₈ on GaN, the insulator's conduction edge over the channel's valence edge is 1.55 eV above one group's measured value, and the barrier for holes is 0.66 eV above one group's measured value. This design may miss by another amount.", "quench_ps": 13.8, "partly_crystallised": false, "strongest_bragg_peak_of_the_cations": 0.193, "barriers_ev": {"electrons": 1.401, "holes": 1.749}, "r2scan_gap_at_one_k_point_ev": 2.17, "largest_force_left_ev_angstrom": 0.091, "structure_from_learned_potential": {"lattice_angstrom": [[9.567, 5.524, 0.0], [-9.567, 5.524, 0.0], [0.0, 0.0, 46.327]], "sites_fractional": [["Ga", 0.0001, 0.4905, 0.6087], ["Ga", 0.1632, 0.8328, 0.6061], ["Ga", 0.999, 0.0014, 0.6034], ["Ga", 0.1688, 0.329, 0.6031], ["Ga", 0.3311, 0.6643, 0.6066], ["Ga", 0.3364, 0.164, 0.6059], ["Ga", 0.4984, 0.5004, 0.6051], ["Ga", 0.6624, 0.8319, 0.6027], ["Ga", 0.4956, 0.9936, 0.6052], ["Ga", 0.6698, 0.336, 0.6054], ["Ga", 0.8325, 0.6662, 0.6077], ["Ga", 0.8315, 0.1646, 0.6062], ["N", 0.1618, 0.6624, 0.5934], ["N", 0.3309, 0.9975, 0.5915], ["N", 0.1702, 0.1624, 0.5908], ["N", 0.3335, 0.5013, 0.5909], ["N", 0.4944, 0.8288, 0.5909], ["N", 0.5019, 0.3339, 0.592], ["N", 0.6673, 0.6647, 0.5921], ["N", 0.8304, 0.0004, 0.5906], ["N", 0.6648, 0.1651, 0.5927], ["N", 0.8387, 0.5021, 0.5933], ["N", 0.9954, 0.8306, 0.5921], ["N", 0.999, 0.3275, 0.5918], ["Ga", 0.1657, 0.6656, 0.5507], ["Ga", 0.3327, 0.9998, 0.5496], ["Ga", 0.1677, 0.166, 0.549], ["Ga", 0.3339, 0.5011, 0.5493], ["Ga", 0.4984, 0.8324, 0.5492], ["Ga", 0.5001, 0.3333, 0.5497], ["Ga", 0.6673, 0.6659, 0.5497], ["Ga", 0.8332, 0.0009, 0.549], ["Ga", 0.6665, 0.1663, 0.55], ["Ga", 0.835, 0.501, 0.5505], ["Ga", 0.9992, 0.8323, 0.5499], ["Ga", 0.9994, 0.3328, 0.5497], ["N", 0.0, 0.5, 0.5358], ["N", 0.1667, 0.8333, 0.5358], ["N", 0.0, 0.0, 0.5358], ["N", 0.1667, 0.3333, 0.5358], ["N", 0.3333, 0.6667, 0.5358], ["N", 0.3333, 0.1667, 0.5358], ["N", 0.5, 0.5, 0.5358], ["N", 0.6667, 0.8333, 0.5358], ["N", 0.5, 0.0, 0.5358], ["N", 0.6667, 0.3333, 0.5358], ["N", 0.8333, 0.6667, 0.5358], ["N", 0.8333, 0.1667, 0.5358], ["Ga", 0.0, 0.5, 0.4935], ["Ga", 0.1667, 0.8333, 0.4935], ["Ga", 0.0, 0.0, 0.4935], ["Ga", 0.1667, 0.3333, 0.4935], ["Ga", 0.3333, 0.6667, 0.4935], ["Ga", 0.3333, 0.1667, 0.4935], ["Ga", 0.5, 0.5, 0.4935], ["Ga", 0.6667, 0.8333, 0.4935], ["Ga", 0.5, 0.0, 0.4935], ["Ga", 0.6667, 0.3333, 0.4935], ["Ga", 0.8333, 0.6667, 0.4935], ["Ga", 0.8333, 0.1667, 0.4935], ["N", 0.1667, 0.6667, 0.4797], ["N", 0.3333, 1.0, 0.4797], ["N", 0.1667, 0.1667, 0.4797], ["N", 0.3333, 0.5, 0.4797], ["N", 0.5, 0.8333, 0.4797], ["N", 0.5, 0.3333, 0.4797], ["N", 0.6667, 0.6667, 0.4797], ["N", 0.8333, 1.0, 0.4797], ["N", 0.6667, 0.1667, 0.4797], ["N", 0.8333, 0.5, 0.4797], ["N", 0.0, 0.8333, 0.4797], ["N", 1.0, 0.3333, 0.4797], ["Ga", 0.1667, 0.6667, 0.4375], ["Ga", 0.3333, 1.0, 0.4375], ["Ga", 0.1667, 0.1667, 0.4375], ["Ga", 0.3333, 0.5, 0.4375], ["Ga", 0.5, 0.8333, 0.4375], ["Ga", 0.5, 0.3333, 0.4375], ["Ga", 0.6667, 0.6667, 0.4375], ["Ga", 0.8333, 1.0, 0.4375], ["Ga", 0.6667, 0.1667, 0.4375], ["Ga", 0.8333, 0.5, 0.4375], ["Ga", 0.0, 0.8333, 0.4375], ["Ga", 1.0, 0.3333, 0.4375], ["N", 0.0, 0.5, 0.4236], ["N", 0.1667, 0.8333, 0.4236], ["N", 0.0, 0.0, 0.4236], ["N", 0.1667, 0.3333, 0.4236], ["N", 0.3333, 0.6667, 0.4236], ["N", 0.3333, 0.1667, 0.4236], ["N", 0.5, 0.5, 0.4236], ["N", 0.6667, 0.8333, 0.4236], ["N", 0.5, 0.0, 0.4236], ["N", 0.6667, 0.3333, 0.4236], ["N", 0.8333, 0.6667, 0.4236], ["N", 0.8333, 0.1667, 0.4236], ["Ga", 0.0, 0.5, 0.3814], ["Ga", 0.1667, 0.8333, 0.3814], ["Ga", 0.0, 0.0, 0.3814], ["Ga", 0.1667, 0.3333, 0.3814], ["Ga", 0.3333, 0.6667, 0.3814], ["Ga", 0.3333, 0.1667, 0.3814], ["Ga", 0.5, 0.5, 0.3814], ["Ga", 0.6667, 0.8333, 0.3814], ["Ga", 0.5, 0.0, 0.3814], ["Ga", 0.6667, 0.3333, 0.3814], ["Ga", 0.8333, 0.6667, 0.3814], ["Ga", 0.8333, 0.1667, 0.3814], ["N", 0.1667, 0.6667, 0.3676], ["N", 0.3333, 1.0, 0.3676], ["N", 0.1667, 0.1667, 0.3676], ["N", 0.3333, 0.5, 0.3676], ["N", 0.5, 0.8333, 0.3676], ["N", 0.5, 0.3333, 0.3676], ["N", 0.6667, 0.6667, 0.3676], ["N", 0.8333, 1.0, 0.3676], ["N", 0.6667, 0.1667, 0.3676], ["N", 0.8333, 0.5, 0.3676], ["N", 0.0, 0.8333, 0.3676], ["N", 1.0, 0.3333, 0.3676], ["H", 0.3333, 1.0, 0.3456], ["H", 0.1667, 0.1667, 0.3456], ["H", 0.3333, 0.5, 0.3456], ["H", 0.5, 0.8333, 0.3456], ["H", 0.6667, 0.6667, 0.3456], ["H", 0.6667, 0.1667, 0.3456], ["H", 0.8333, 0.5, 0.3456], ["H", 0.0, 0.8333, 0.3456], ["H", 1.0, 0.3333, 0.3456], ["Ga", 0.0032, 0.5087, 0.001], ["Ga", 0.1735, 0.8426, 0.001], ["Ga", 0.9997, 0.999, 0.9999], ["Ga", 0.1642, 0.331, 0.0001], ["Ga", 0.3357, 0.6732, 0.0006], ["Ga", 0.3382, 0.1712, 0.0007], ["Ga", 0.499, 0.5033, 0.9987], ["Ga", 0.6664, 0.8375, 0.9971], ["Ga", 0.5028, 0.0001, 0.0018], ["Ga", 0.6694, 0.3398, 0.999], ["Ga", 0.8349, 0.6716, 0.9964], ["Ga", 0.8344, 0.1711, 0.0021], ["N", 0.1705, 0.6737, 0.0143], ["N", 0.3386, 0.0063, 0.015], ["N", 0.168, 0.1665, 0.0136], ["N", 0.3311, 0.5009, 0.0128], ["N", 0.5035, 0.8338, 0.0149], ["N", 0.5034, 0.3398, 0.0139], ["N", 0.6674, 0.6703, 0.0115], ["N", 0.8322, 0.0009, 0.0136], ["N", 0.6677, 0.1724, 0.0137], ["N", 0.8336, 0.5061, 0.0133], ["N", 0.0011, 0.8345, 0.0134], ["N", 0.0031, 0.34, 0.0145], ["Ga", 0.1675, 0.6677, 0.0562], ["Ga", 0.3339, 0.0008, 0.0565], ["Ga", 0.1668, 0.1663, 0.0559], ["Ga", 0.3334, 0.5, 0.0555], ["Ga", 0.5012, 0.8331, 0.0563], ["Ga", 0.501, 0.3346, 0.0558], ["Ga", 0.6673, 0.6675, 0.0546], ["Ga", 0.8325, 0.9991, 0.0557], ["Ga", 0.6667, 0.168, 0.056], ["Ga", 0.8329, 0.5012, 0.0555], ["Ga", 0.9995, 0.8328, 0.0556], ["Ga", 0.0009, 0.3346, 0.0563], ["N", 0.0, 0.5, 0.0699], ["N", 0.1667, 0.8333, 0.0699], ["N", 0.0, 0.0, 0.0699], ["N", 0.1667, 0.3333, 0.0699], ["N", 0.3333, 0.6667, 0.0699], ["N", 0.3333, 0.1667, 0.0699], ["N", 0.5, 0.5, 0.0699], ["N", 0.6667, 0.8333, 0.0699], ["N", 0.5, 0.0, 0.0699], ["N", 0.6667, 0.3333, 0.0699], ["N", 0.8333, 0.6667, 0.0699], ["N", 0.8333, 0.1667, 0.0699], ["Ga", 0.0, 0.5, 0.1121], ["Ga", 0.1667, 0.8333, 0.1121], ["Ga", 0.0, 0.0, 0.1121], ["Ga", 0.1667, 0.3333, 0.1121], ["Ga", 0.3333, 0.6667, 0.1121], ["Ga", 0.3333, 0.1667, 0.1121], ["Ga", 0.5, 0.5, 0.1121], ["Ga", 0.6667, 0.8333, 0.1121], ["Ga", 0.5, 0.0, 0.1121], ["Ga", 0.6667, 0.3333, 0.1121], ["Ga", 0.8333, 0.6667, 0.1121], ["Ga", 0.8333, 0.1667, 0.1121], ["N", 0.1667, 0.6667, 0.1259], ["N", 0.3333, 1.0, 0.1259], ["N", 0.1667, 0.1667, 0.1259], ["N", 0.3333, 0.5, 0.1259], ["N", 0.5, 0.8333, 0.1259], ["N", 0.5, 0.3333, 0.1259], ["N", 0.6667, 0.6667, 0.1259], ["N", 0.8333, 1.0, 0.1259], ["N", 0.6667, 0.1667, 0.1259], ["N", 0.8333, 0.5, 0.1259], ["N", 0.0, 0.8333, 0.1259], ["N", 1.0, 0.3333, 0.1259], ["Ga", 0.1667, 0.6667, 0.1682], ["Ga", 0.3333, 1.0, 0.1682], ["Ga", 0.1667, 0.1667, 0.1682], ["Ga", 0.3333, 0.5, 0.1682], ["Ga", 0.5, 0.8333, 0.1682], ["Ga", 0.5, 0.3333, 0.1682], ["Ga", 0.6667, 0.6667, 0.1682], ["Ga", 0.8333, 1.0, 0.1682], ["Ga", 0.6667, 0.1667, 0.1682], ["Ga", 0.8333, 0.5, 0.1682], ["Ga", 0.0, 0.8333, 0.1682], ["Ga", 1.0, 0.3333, 0.1682], ["N", 0.0, 0.5, 0.182], ["N", 0.1667, 0.8333, 0.182], ["N", 0.0, 0.0, 0.182], ["N", 0.1667, 0.3333, 0.182], ["N", 0.3333, 0.6667, 0.182], ["N", 0.3333, 0.1667, 0.182], ["N", 0.5, 0.5, 0.182], ["N", 0.6667, 0.8333, 0.182], ["N", 0.5, 0.0, 0.182], ["N", 0.6667, 0.3333, 0.182], ["N", 0.8333, 0.6667, 0.182], ["N", 0.8333, 0.1667, 0.182], ["Ga", 0.0, 0.5, 0.2242], ["Ga", 0.1667, 0.8333, 0.2242], ["Ga", 0.0, 0.0, 0.2242], ["Ga", 0.1667, 0.3333, 0.2242], ["Ga", 0.3333, 0.6667, 0.2242], ["Ga", 0.3333, 0.1667, 0.2242], ["Ga", 0.5, 0.5, 0.2242], ["Ga", 0.6667, 0.8333, 0.2242], ["Ga", 0.5, 0.0, 0.2242], ["Ga", 0.6667, 0.3333, 0.2242], ["Ga", 0.8333, 0.6667, 0.2242], ["Ga", 0.8333, 0.1667, 0.2242], ["N", 0.1667, 0.6667, 0.2381], ["N", 0.3333, 1.0, 0.2381], ["N", 0.1667, 0.1667, 0.2381], ["N", 0.3333, 0.5, 0.2381], ["N", 0.5, 0.8333, 0.2381], ["N", 0.5, 0.3333, 0.2381], ["N", 0.6667, 0.6667, 0.2381], ["N", 0.8333, 1.0, 0.2381], ["N", 0.6667, 0.1667, 0.2381], ["N", 0.8333, 0.5, 0.2381], ["N", 0.0, 0.8333, 0.2381], ["N", 1.0, 0.3333, 0.2381], ["H", 0.3333, 1.0, 0.2601], ["H", 0.1667, 0.1667, 0.2601], ["H", 0.3333, 0.5, 0.2601], ["H", 0.5, 0.8333, 0.2601], ["H", 0.6667, 0.6667, 0.2601], ["H", 0.6667, 0.1667, 0.2601], ["H", 0.8333, 0.5, 0.2601], ["H", 0.0, 0.8333, 0.2601], ["H", 1.0, 0.3333, 0.2601], ["Al", 0.9877, 0.1594, 0.9475], ["Al", 0.0153, 0.4395, 0.7744], ["O", 0.5192, 0.6526, 0.8471], ["O", 0.9742, 0.0935, 0.7619], ["O", 0.3778, 0.1871, 0.9612], ["O", 0.8142, 0.885, 0.6874], ["O", 0.7078, 0.632, 0.8093], ["Dy", 0.4945, 0.9298, 0.813], ["O", 0.4967, 0.9706, 0.9631], ["O", 0.4855, 0.6409, 0.7144], ["Al", 0.1113, 0.5658, 0.8871], ["Dy", 0.87, 0.3564, 0.9358], ["O", 0.2742, 0.4063, 0.8163], ["O", 0.9833, 0.0084, 0.9604], ["O", 0.3036, 0.8544, 0.7533], ["O", 0.8542, 0.3014, 0.7586], ["O", 0.7176, 0.8663, 0.8824], ["O", 0.2648, 0.8293, 0.8403], ["O", 0.6964, 0.3486, 0.6454], ["Dy", 0.1977, 0.9942, 0.836], ["O", 0.4282, 0.983, 0.7027], ["Al", 0.021, 0.0059, 0.7868], ["O", 0.4791, 0.3154, 0.9085], ["O", 0.3524, 0.6936, 0.8042], ["O", 0.6336, 0.4728, 0.6928], ["O", 0.4909, 0.9358, 0.9112], ["Dy", 0.7, 0.424, 0.8781], ["O", 0.1796, 0.4585, 0.7599], ["O", 0.1638, 0.5361, 0.8535], ["Dy", 0.4799, 0.4489, 0.7253], ["Al", 0.3846, 0.2073, 0.879], ["O", 0.819, 0.6579, 0.6499], ["O", 0.1546, 0.8469, 0.6454], ["O", 0.6936, 0.9207, 0.8101], ["O", 0.902, 0.096, 0.9144], ["O", 0.0015, 0.5361, 0.9618], ["Al", 0.5354, 0.7555, 0.8775], ["O", 0.7562, 0.6406, 0.8732], ["O", 0.8595, 0.1941, 0.9627], ["O", 0.9631, 0.8295, 0.777], ["Dy", 0.8287, 0.858, 0.9273], ["O", 0.8926, 0.4949, 0.6927], ["O", 0.6649, 0.8443, 0.6422], ["O", 0.1141, 0.0231, 0.7121], ["O", 0.5112, 0.338, 0.797], ["Dy", 0.3712, 0.02, 0.9359], ["O", 0.3167, 0.6582, 0.6465], ["O", 0.2002, 0.0532, 0.7832], ["Al", 0.7673, 0.4969, 0.6683], ["O", 0.3066, 0.2909, 0.7563], ["O", 0.4142, 0.088, 0.8091], ["O", 0.4796, 0.1713, 0.7479], ["Dy", 0.2968, 0.8152, 0.6724], ["O", 0.2363, 0.1884, 0.8612], ["O", 0.6696, 0.3563, 0.9582], ["Dy", 0.7847, 0.0924, 0.7773], ["O", 0.9475, 0.5683, 0.8898], ["Dy", 0.1883, 0.4655, 0.6724], ["Al", 0.8188, 0.9858, 0.6572], ["Al", 0.5755, 0.2516, 0.8201], ["O", 0.2033, 0.3253, 0.6414], ["O", 0.9769, 0.0066, 0.6425], ["Al", 0.2014, 0.6584, 0.8259], ["O", 0.2114, 0.6221, 0.7069], ["O", 0.0669, 0.5832, 0.8007], ["O", 0.4745, 0.4755, 0.9585], ["Al", 0.0437, 0.6032, 0.7133], ["Dy", 0.0119, 0.8802, 0.6748], ["O", 0.6754, 0.1638, 0.8127], ["Dy", 0.1044, 0.2023, 0.7234], ["Dy", 0.7498, 0.3749, 0.732], ["O", 0.9956, 0.8387, 0.9034], ["O", 0.6521, 0.8387, 0.9564], ["Dy", 0.5317, 0.1543, 0.6706], ["O", 0.3487, 0.6818, 0.9606], ["O", 0.0068, 0.2908, 0.695], ["Al", 0.9364, 0.7169, 0.8757], ["Al", 0.495, 0.826, 0.9413], ["O", 0.4581, 0.6831, 0.9103], ["Dy", 0.1282, 0.8847, 0.7444], ["Al", 0.3811, 0.1816, 0.7778], ["Al", 0.5947, 0.5122, 0.7855], ["O", 0.5046, 0.8868, 0.86], ["O", 0.776, 0.4117, 0.8302], ["Al", 0.4137, 0.5842, 0.8178], ["O", 0.3037, 0.3463, 0.6937], ["O", 0.8549, 0.7056, 0.9569], ["Al", 0.2774, 0.3995, 0.779], ["O", 0.2167, 0.7419, 0.8992], ["O", 0.5224, 0.2679, 0.8544], ["Dy", 0.0406, 0.7171, 0.9358], ["O", 0.0887, 0.7717, 0.7032], ["O", 0.0962, 0.4415, 0.9121], ["O", 0.9874, 0.7813, 0.8399], ["O", 0.3323, 0.0271, 0.8839], ["Dy", 0.904, 0.6391, 0.8014], ["O", 0.8805, 0.218, 0.857], ["O", 0.4891, 0.4971, 0.6455], ["Dy", 0.2989, 0.5007, 0.9354], ["Al", 0.875, 0.2941, 0.6729], ["Dy", 0.3603, 0.6885, 0.7473], ["Al", 0.3495, 0.3315, 0.6576], ["Dy", 0.0915, 0.2608, 0.8442], ["O", 0.9824, 0.5634, 0.7488], ["Al", 0.4604, 0.0052, 0.74], ["O", 0.7217, 0.231, 0.6954], ["O", 0.5711, 0.9607, 0.7589], ["O", 0.0092, 0.0386, 0.8234], ["Dy", 0.7266, 0.076, 0.8886], ["Dy", 0.7678, 0.8118, 0.8379], ["O", 0.82, 0.1438, 0.6478], ["Al", 0.3577, 0.8787, 0.8794], ["O", 0.4574, 0.5531, 0.779], ["O", 0.1462, 0.307, 0.9595], ["O", 0.9962, 0.4359, 0.6475], ["O", 0.7265, 0.2667, 0.901], ["Al", 0.8399, 0.2921, 0.8281], ["O", 0.9757, 0.3093, 0.8051], ["O", 0.6679, 0.502, 0.7533], ["O", 0.3691, 0.1916, 0.6465], ["Al", 0.5109, 0.3464, 0.9463], ["O", 0.4713, 0.9788, 0.6442], ["O", 0.1963, 0.8749, 0.9614], ["Dy", 0.6251, 0.6851, 0.6749]]}, "structure_after_r2scan": {"lattice_angstrom": [[9.567, 5.524, 0.0], [-9.567, 5.524, 0.0], [0.0, 0.0, 46.327]], "sites_fractional": [["Ga", 0.997, 0.4897, 0.6084], ["Ga", 0.1616, 0.8312, 0.6067], ["Ga", 0.9984, 0.9996, 0.6038], ["Ga", 0.1668, 0.3287, 0.603], ["Ga", 0.3298, 0.6642, 0.6069], ["Ga", 0.335, 0.1642, 0.6061], ["Ga", 0.4966, 0.4996, 0.6049], ["Ga", 0.6603, 0.8301, 0.6029], ["Ga", 0.495, 0.9951, 0.6058], ["Ga", 0.6685, 0.3359, 0.6051], ["Ga", 0.8299, 0.6649, 0.6078], ["Ga", 0.8297, 0.1618, 0.6056], ["N", 0.1604, 0.6614, 0.5936], ["N", 0.3292, 0.997, 0.5919], ["N", 0.1685, 0.162, 0.591], ["N", 0.3318, 0.5012, 0.5909], ["N", 0.4934, 0.8298, 0.5913], ["N", 0.5002, 0.3333, 0.5918], ["N", 0.6656, 0.6639, 0.5919], ["N", 0.8296, 0.9982, 0.5907], ["N", 0.6642, 0.1648, 0.5926], ["N", 0.8372, 0.5022, 0.593], ["N", 0.9946, 0.8291, 0.5923], ["N", 0.9969, 0.3268, 0.5918], ["Ga", 0.1656, 0.6656, 0.5508], ["Ga", 0.3325, 0.9997, 0.5499], ["Ga", 0.1675, 0.1659, 0.5492], ["Ga", 0.3337, 0.5013, 0.5493], ["Ga", 0.4982, 0.8327, 0.5494], ["Ga", 0.4998, 0.3332, 0.5497], ["Ga", 0.6671, 0.6659, 0.5496], ["Ga", 0.8331, 0.0005, 0.549], ["Ga", 0.6662, 0.1662, 0.55], ["Ga", 0.8349, 0.5012, 0.5503], ["Ga", 0.9992, 0.832, 0.55], ["Ga", 0.9993, 0.3329, 0.5496], ["N", 0.0, 0.5, 0.5358], ["N", 0.1667, 0.8333, 0.5358], ["N", 0.0, 0.0, 0.5358], ["N", 0.1667, 0.3333, 0.5358], ["N", 0.3333, 0.6667, 0.5358], ["N", 0.3333, 0.1667, 0.5358], ["N", 0.5, 0.5, 0.5358], ["N", 0.6667, 0.8333, 0.5358], ["N", 0.5, 0.0, 0.5358], ["N", 0.6667, 0.3333, 0.5358], ["N", 0.8333, 0.6667, 0.5358], ["N", 0.8333, 0.1667, 0.5358], ["Ga", 0.0, 0.5, 0.4935], ["Ga", 0.1667, 0.8333, 0.4935], ["Ga", 0.0, 0.0, 0.4935], ["Ga", 0.1667, 0.3333, 0.4935], ["Ga", 0.3333, 0.6667, 0.4935], ["Ga", 0.3333, 0.1667, 0.4935], ["Ga", 0.5, 0.5, 0.4935], ["Ga", 0.6667, 0.8333, 0.4935], ["Ga", 0.5, 0.0, 0.4935], ["Ga", 0.6667, 0.3333, 0.4935], ["Ga", 0.8333, 0.6667, 0.4935], ["Ga", 0.8333, 0.1667, 0.4935], ["N", 0.1667, 0.6667, 0.4797], ["N", 0.3333, 1.0, 0.4797], ["N", 0.1667, 0.1667, 0.4797], ["N", 0.3333, 0.5, 0.4797], ["N", 0.5, 0.8333, 0.4797], ["N", 0.5, 0.3333, 0.4797], ["N", 0.6667, 0.6667, 0.4797], ["N", 0.8333, 1.0, 0.4797], ["N", 0.6667, 0.1667, 0.4797], ["N", 0.8333, 0.5, 0.4797], ["N", 0.0, 0.8333, 0.4797], ["N", 1.0, 0.3333, 0.4797], ["Ga", 0.1667, 0.6667, 0.4375], ["Ga", 0.3333, 1.0, 0.4375], ["Ga", 0.1667, 0.1667, 0.4375], ["Ga", 0.3333, 0.5, 0.4375], ["Ga", 0.5, 0.8333, 0.4375], ["Ga", 0.5, 0.3333, 0.4375], ["Ga", 0.6667, 0.6667, 0.4375], ["Ga", 0.8333, 1.0, 0.4375], ["Ga", 0.6667, 0.1667, 0.4375], ["Ga", 0.8333, 0.5, 0.4375], ["Ga", 0.0, 0.8333, 0.4375], ["Ga", 1.0, 0.3333, 0.4375], ["N", 0.0, 0.5, 0.4236], ["N", 0.1667, 0.8333, 0.4236], ["N", 0.0, 0.0, 0.4236], ["N", 0.1667, 0.3333, 0.4236], ["N", 0.3333, 0.6667, 0.4236], ["N", 0.3333, 0.1667, 0.4236], ["N", 0.5, 0.5, 0.4236], ["N", 0.6667, 0.8333, 0.4236], ["N", 0.5, 0.0, 0.4236], ["N", 0.6667, 0.3333, 0.4236], ["N", 0.8333, 0.6667, 0.4236], ["N", 0.8333, 0.1667, 0.4236], ["Ga", 0.0, 0.5, 0.3814], ["Ga", 0.1667, 0.8333, 0.3814], ["Ga", 0.0, 0.0, 0.3814], ["Ga", 0.1667, 0.3333, 0.3814], ["Ga", 0.3333, 0.6667, 0.3814], ["Ga", 0.3333, 0.1667, 0.3814], ["Ga", 0.5, 0.5, 0.3814], ["Ga", 0.6667, 0.8333, 0.3814], ["Ga", 0.5, 0.0, 0.3814], ["Ga", 0.6667, 0.3333, 0.3814], ["Ga", 0.8333, 0.6667, 0.3814], ["Ga", 0.8333, 0.1667, 0.3814], ["N", 0.1667, 0.6667, 0.3676], ["N", 0.3333, 1.0, 0.3676], ["N", 0.1667, 0.1667, 0.3676], ["N", 0.3333, 0.5, 0.3676], ["N", 0.5, 0.8333, 0.3676], ["N", 0.5, 0.3333, 0.3676], ["N", 0.6667, 0.6667, 0.3676], ["N", 0.8333, 1.0, 0.3676], ["N", 0.6667, 0.1667, 0.3676], ["N", 0.8333, 0.5, 0.3676], ["N", 0.0, 0.8333, 0.3676], ["N", 1.0, 0.3333, 0.3676], ["H", 0.3333, 1.0, 0.3456], ["H", 0.1667, 0.1667, 0.3456], ["H", 0.3333, 0.5, 0.3456], ["H", 0.5, 0.8333, 0.3456], ["H", 0.6667, 0.6667, 0.3456], ["H", 0.6667, 0.1667, 0.3456], ["H", 0.8333, 0.5, 0.3456], ["H", 0.0, 0.8333, 0.3456], ["H", 1.0, 0.3333, 0.3456], ["Ga", 0.0036, 0.5071, 0.0009], ["Ga", 0.1742, 0.8411, 0.0005], ["Ga", 0.0006, 0.9978, 0.0], ["Ga", 0.1648, 0.3292, 0.0003], ["Ga", 0.3364, 0.6713, 0.0007], ["Ga", 0.3388, 0.1692, 0.0014], ["Ga", 0.4998, 0.5017, 0.999], ["Ga", 0.6677, 0.836, 0.9971], ["Ga", 0.5039, 0.9984, 0.0018], ["Ga", 0.6706, 0.3391, 0.9993], ["Ga", 0.8366, 0.6707, 0.9962], ["Ga", 0.8356, 0.1699, 0.0022], ["N", 0.1714, 0.6727, 0.0141], ["N", 0.3392, 0.0039, 0.015], ["N", 0.1687, 0.165, 0.0138], ["N", 0.3319, 0.4994, 0.0129], ["N", 0.5046, 0.8321, 0.0149], ["N", 0.5045, 0.3387, 0.0142], ["N", 0.6689, 0.6692, 0.0115], ["N", 0.8331, 0.9998, 0.0136], ["N", 0.6687, 0.1713, 0.0137], ["N", 0.8347, 0.5055, 0.0134], ["N", 0.0025, 0.8335, 0.0133], ["N", 0.004, 0.339, 0.0145], ["Ga", 0.1675, 0.6677, 0.0561], ["Ga", 0.3338, 0.0003, 0.0565], ["Ga", 0.1667, 0.1661, 0.056], ["Ga", 0.3333, 0.4998, 0.0556], ["Ga", 0.5013, 0.8329, 0.0563], ["Ga", 0.5012, 0.3345, 0.056], ["Ga", 0.6676, 0.6675, 0.0546], ["Ga", 0.8325, 0.9988, 0.0557], ["Ga", 0.6667, 0.1678, 0.056], ["Ga", 0.833, 0.5013, 0.0555], ["Ga", 0.9997, 0.8327, 0.0555], ["Ga", 0.001, 0.3347, 0.0563], ["N", 0.0, 0.5, 0.0699], ["N", 0.1667, 0.8333, 0.0699], ["N", 0.0, 0.0, 0.0699], ["N", 0.1667, 0.3333, 0.0699], ["N", 0.3333, 0.6667, 0.0699], ["N", 0.3333, 0.1667, 0.0699], ["N", 0.5, 0.5, 0.0699], ["N", 0.6667, 0.8333, 0.0699], ["N", 0.5, 0.0, 0.0699], ["N", 0.6667, 0.3333, 0.0699], ["N", 0.8333, 0.6667, 0.0699], ["N", 0.8333, 0.1667, 0.0699], ["Ga", 0.0, 0.5, 0.1121], ["Ga", 0.1667, 0.8333, 0.1121], ["Ga", 0.0, 0.0, 0.1121], ["Ga", 0.1667, 0.3333, 0.1121], ["Ga", 0.3333, 0.6667, 0.1121], ["Ga", 0.3333, 0.1667, 0.1121], ["Ga", 0.5, 0.5, 0.1121], ["Ga", 0.6667, 0.8333, 0.1121], ["Ga", 0.5, 0.0, 0.1121], ["Ga", 0.6667, 0.3333, 0.1121], ["Ga", 0.8333, 0.6667, 0.1121], ["Ga", 0.8333, 0.1667, 0.1121], ["N", 0.1667, 0.6667, 0.1259], ["N", 0.3333, 1.0, 0.1259], ["N", 0.1667, 0.1667, 0.1259], ["N", 0.3333, 0.5, 0.1259], ["N", 0.5, 0.8333, 0.1259], ["N", 0.5, 0.3333, 0.1259], ["N", 0.6667, 0.6667, 0.1259], ["N", 0.8333, 1.0, 0.1259], ["N", 0.6667, 0.1667, 0.1259], ["N", 0.8333, 0.5, 0.1259], ["N", 0.0, 0.8333, 0.1259], ["N", 1.0, 0.3333, 0.1259], ["Ga", 0.1667, 0.6667, 0.1682], ["Ga", 0.3333, 1.0, 0.1682], ["Ga", 0.1667, 0.1667, 0.1682], ["Ga", 0.3333, 0.5, 0.1682], ["Ga", 0.5, 0.8333, 0.1682], ["Ga", 0.5, 0.3333, 0.1682], ["Ga", 0.6667, 0.6667, 0.1682], ["Ga", 0.8333, 1.0, 0.1682], ["Ga", 0.6667, 0.1667, 0.1682], ["Ga", 0.8333, 0.5, 0.1682], ["Ga", 0.0, 0.8333, 0.1682], ["Ga", 1.0, 0.3333, 0.1682], ["N", 0.0, 0.5, 0.182], ["N", 0.1667, 0.8333, 0.182], ["N", 0.0, 0.0, 0.182], ["N", 0.1667, 0.3333, 0.182], ["N", 0.3333, 0.6667, 0.182], ["N", 0.3333, 0.1667, 0.182], ["N", 0.5, 0.5, 0.182], ["N", 0.6667, 0.8333, 0.182], ["N", 0.5, 0.0, 0.182], ["N", 0.6667, 0.3333, 0.182], ["N", 0.8333, 0.6667, 0.182], ["N", 0.8333, 0.1667, 0.182], ["Ga", 0.0, 0.5, 0.2242], ["Ga", 0.1667, 0.8333, 0.2242], ["Ga", 0.0, 0.0, 0.2242], ["Ga", 0.1667, 0.3333, 0.2242], ["Ga", 0.3333, 0.6667, 0.2242], ["Ga", 0.3333, 0.1667, 0.2242], ["Ga", 0.5, 0.5, 0.2242], ["Ga", 0.6667, 0.8333, 0.2242], ["Ga", 0.5, 0.0, 0.2242], ["Ga", 0.6667, 0.3333, 0.2242], ["Ga", 0.8333, 0.6667, 0.2242], ["Ga", 0.8333, 0.1667, 0.2242], ["N", 0.1667, 0.6667, 0.2381], ["N", 0.3333, 1.0, 0.2381], ["N", 0.1667, 0.1667, 0.2381], ["N", 0.3333, 0.5, 0.2381], ["N", 0.5, 0.8333, 0.2381], ["N", 0.5, 0.3333, 0.2381], ["N", 0.6667, 0.6667, 0.2381], ["N", 0.8333, 1.0, 0.2381], ["N", 0.6667, 0.1667, 0.2381], ["N", 0.8333, 0.5, 0.2381], ["N", 0.0, 0.8333, 0.2381], ["N", 1.0, 0.3333, 0.2381], ["H", 0.3333, 1.0, 0.2601], ["H", 0.1667, 0.1667, 0.2601], ["H", 0.3333, 0.5, 0.2601], ["H", 0.5, 0.8333, 0.2601], ["H", 0.6667, 0.6667, 0.2601], ["H", 0.6667, 0.1667, 0.2601], ["H", 0.8333, 0.5, 0.2601], ["H", 0.0, 0.8333, 0.2601], ["H", 1.0, 0.3333, 0.2601], ["Al", 0.9886, 0.1548, 0.9475], ["Al", 0.0114, 0.4255, 0.7769], ["O", 0.5205, 0.6362, 0.8466], ["O", 0.986, 0.098, 0.7632], ["O", 0.379, 0.1799, 0.9623], ["O", 0.8094, 0.8778, 0.6878], ["O", 0.7285, 0.6296, 0.8059], ["Dy", 0.4987, 0.9129, 0.8136], ["O", 0.4992, 0.9657, 0.9632], ["O", 0.4856, 0.6361, 0.7158], ["Al", 0.1092, 0.5513, 0.8877], ["Dy", 0.8706, 0.3494, 0.9354], ["O", 0.2688, 0.3867, 0.8166], ["O", 0.9834, 0.004, 0.9605], ["O", 0.3063, 0.8364, 0.7526], ["O", 0.8493, 0.2964, 0.7607], ["O", 0.7202, 0.8535, 0.8824], ["O", 0.2615, 0.8122, 0.8419], ["O", 0.6939, 0.3498, 0.6446], ["Dy", 0.1945, 0.9787, 0.8392], ["O", 0.4429, 0.9913, 0.7036], ["Al", 0.0331, 0.012, 0.7883], ["O", 0.4734, 0.3021, 0.91], ["O", 0.3475, 0.6751, 0.8049], ["O", 0.6227, 0.4586, 0.6917], ["O", 0.4894, 0.9241, 0.9115], ["Dy", 0.6928, 0.4106, 0.88], ["O", 0.1735, 0.4462, 0.7616], ["O", 0.1623, 0.5188, 0.8544], ["Dy", 0.4759, 0.4414, 0.7255], ["Al", 0.3789, 0.1945, 0.8806], ["O", 0.811, 0.6544, 0.6496], ["O", 0.1519, 0.8404, 0.6463], ["O", 0.6939, 0.9044, 0.8104], ["O", 0.9006, 0.0861, 0.9148], ["O", 0.9999, 0.5304, 0.9618], ["Al", 0.5388, 0.7399, 0.8772], ["O", 0.7555, 0.6274, 0.8722], ["O", 0.8612, 0.1904, 0.9629], ["O", 0.0076, 0.8539, 0.7727], ["Dy", 0.8331, 0.8535, 0.9267], ["O", 0.9014, 0.5382, 0.6947], ["O", 0.6608, 0.8383, 0.6424], ["O", 0.1188, 0.0392, 0.7078], ["O", 0.5283, 0.3247, 0.7978], ["Dy", 0.3758, 0.0159, 0.936], ["O", 0.3164, 0.6627, 0.6469], ["O", 0.214, 0.0813, 0.7922], ["Al", 0.767, 0.4957, 0.6684], ["O", 0.2953, 0.2846, 0.7525], ["O", 0.4216, 0.0719, 0.8135], ["O", 0.423, 0.1206, 0.7506], ["Dy", 0.3037, 0.8228, 0.6731], ["O", 0.2255, 0.1699, 0.8645], ["O", 0.6706, 0.3537, 0.9585], ["Dy", 0.7923, 0.0872, 0.7803], ["O", 0.9457, 0.554, 0.8904], ["Dy", 0.1836, 0.4698, 0.6724], ["Al", 0.8167, 0.9764, 0.6571], ["Al", 0.5862, 0.241, 0.8242], ["O", 0.1952, 0.3257, 0.6414], ["O", 0.9736, 0.9954, 0.6428], ["Al", 0.1983, 0.6425, 0.8271], ["O", 0.2094, 0.6216, 0.7075], ["O", 0.0598, 0.5669, 0.8028], ["O", 0.473, 0.4688, 0.959], ["Al", 0.0551, 0.6273, 0.7158], ["Dy", 0.0061, 0.87, 0.676], ["O", 0.6794, 0.146, 0.8165], ["Dy", 0.1022, 0.2094, 0.7229], ["Dy", 0.7737, 0.391, 0.7311], ["O", 0.9939, 0.8255, 0.9015], ["O", 0.6548, 0.8336, 0.9563], ["Dy", 0.5304, 0.1659, 0.6715], ["O", 0.3505, 0.6755, 0.9607], ["O", 0.0028, 0.2932, 0.6945], ["Al", 0.9346, 0.6998, 0.8743], ["Al", 0.4967, 0.8182, 0.9413], ["O", 0.462, 0.6725, 0.9103], ["Dy", 0.1854, 0.9487, 0.7416], ["Al", 0.3914, 0.163, 0.785], ["Al", 0.6015, 0.4985, 0.7859], ["O", 0.5041, 0.8699, 0.8606], ["O", 0.7667, 0.3863, 0.8354], ["Al", 0.4088, 0.5647, 0.8181], ["O", 0.2996, 0.3548, 0.6931], ["O", 0.8581, 0.7023, 0.9566], ["Al", 0.2712, 0.3796, 0.779], ["O", 0.2166, 0.7262, 0.8998], ["O", 0.513, 0.2626, 0.8557], ["Dy", 0.042, 0.7101, 0.9352], ["O", 0.1186, 0.8, 0.7061], ["O", 0.0939, 0.4291, 0.9131], ["O", 0.9885, 0.769, 0.8385], ["O", 0.3325, 0.0143, 0.8843], ["Dy", 0.9288, 0.6577, 0.7937], ["O", 0.886, 0.2073, 0.8596], ["O", 0.4825, 0.4974, 0.645], ["Dy", 0.3004, 0.4944, 0.9354], ["Al", 0.8745, 0.2839, 0.6705], ["Dy", 0.3469, 0.6658, 0.7479], ["Al", 0.3425, 0.3334, 0.6575], ["Dy", 0.0895, 0.244, 0.8454], ["O", 0.9846, 0.5606, 0.7502], ["Al", 0.464, 0.9896, 0.7412], ["O", 0.7329, 0.2532, 0.6933], ["O", 0.5815, 0.9687, 0.7618], ["O", 0.9942, 0.0195, 0.8248], ["Dy", 0.7239, 0.062, 0.889], ["Dy", 0.7745, 0.7992, 0.8378], ["O", 0.8196, 0.1352, 0.6472], ["Al", 0.3575, 0.8633, 0.88], ["O", 0.4568, 0.5308, 0.7807], ["O", 0.1471, 0.3017, 0.96], ["O", 0.9873, 0.4354, 0.6478], ["O", 0.7188, 0.2496, 0.902], ["Al", 0.8423, 0.2802, 0.8313], ["O", 0.9722, 0.2947, 0.8068], ["O", 0.6642, 0.4862, 0.7524], ["O", 0.3658, 0.195, 0.6467], ["Al", 0.5091, 0.3392, 0.9473], ["O", 0.4735, 0.9898, 0.645], ["O", 0.1979, 0.8691, 0.9608], ["Dy", 0.6194, 0.6781, 0.6752]]}, "definitions": "The barrier for holes is the channel's valence edge less the insulator's, and that for electrons is the insulator's conduction edge less the channel's. By our own rule, the glass's valence edge passes over one filled level for every 20 anions, which in oxides usually puts it 0.2 to 0.7 eV under the highest, and with nitrogen can put it further. Its conduction edge passes over up to as many empty levels that are spread over fewer than ten atoms.", "run_times": ["r²SCAN and HSE06 on the channel's crystal in our DFT code (4 atoms): 11 s on 16 vCPUs (Intel Xeon).", "melt, quench and vibrations of the glass with PET-MAD, 6 runs (110 atoms): 908 to 1,233 s each on 4 vCPUs (Intel Xeon).", "r²SCAN relaxation of the glass in our DFT code, 6 runs (110 atoms): 151 to 735 s each on 16 vCPUs (AMD EPYC, Intel Xeon).", "levels of the glass in our DFT code, once with HSE06 and twice with dielectric-dependent PBE0, 6 runs (110 atoms): 207 to 403 s each on 16 vCPUs (AMD EPYC, Intel Xeon).", "melt and quench of the insulator on the channel with PET-MAD, 10 runs (292 atoms): 682 to 1,848 s each on 16 vCPUs (AMD EPYC, Intel Xeon).", "r²SCAN relaxation of the stack in our DFT code, 10 runs (382 atoms): 296 to 833 s each on 16 vCPUs (AMD EPYC, Intel Xeon)."]}